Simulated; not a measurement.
{"formula": "SnSb4O12", "space_group": "I4/mmm", "property": "band gap under pressure", "method": {"name": "r²SCAN, from cells of slightly less and more volume with the shape and atoms relaxed, at 0 K", "program": "dft", "known_error": "In our tests of r²SCAN on nine mostly stiff crystals without moments, the gap's dE/d ln V was on average 1.0 eV from the measured one and its dE/dP 7 meV per GPa, though a soft crystal's error per GPa can be many times that."}, "notes": ["The slopes leave out spin–orbit coupling, which can change them.", "The remaining notes are on the crystal's structure and ground state.", "The gap of an oxide of Zn, Cd, In or tetravalent Sn in r²SCAN is often half the real one."], "values": {"gap_slope_with_pressure_meV_per_GPa": 60.4, "gap_slope_with_log_volume_eV": -9.85, "least_direct_gap_slope_with_log_volume_eV": -10.5, "hydrostatic_bulk_modulus_GPa": 163}, "structure": {"cell": {"a": 7.697, "c": 7.314}, "sites": [["Sn", "2a", 0, 0, 0], ["Sb", "8f", 0.25, 0.25, 0.25], ["O", "8h", 0.3061, 0.3061, 0], ["O", "16n", 0, 0.2349, 0.1779]], "relaxed_in": "r²SCAN", "starting_structure": "a calculated one from the Alexandria database"}, "ground_state": {"method": "r²SCAN", "program": "dft", "energy_above_hull_meV_per_atom": 96, "band_gap_eV": 1.55, "band_gap_with_spin_orbit_eV": 1.55, "magnetic_order": "none"}, "notes_on_the_results": {"notes": ["With 2% less and more volume (steps of 0.02 in ln V), and the shape and atoms relaxed, the pressure changes by +3.40 and −3.12 GPa, which is a bulk modulus of 163 GPa. Each 1% of volume changes a by 0.35% and c by 0.29%.", "The r²SCAN gap changes by +200 meV when squeezed and by −194 meV when stretched, so dE/d ln V is −9.85 eV and dE/dP is 60.4 meV per GPa.", "The least direct gap changes by +213 meV when squeezed and by −207 meV when stretched, so its dE/d ln V is −10.49 eV and its dE/dP is 64.3 meV per GPa."]}, "run_times": {"this_property": ["r²SCAN relaxation in a fixed cell, 5 runs (17 atoms, 192 k-points): from 5 s to 10 s (both of those: 2 steps) on 16 vCPUs (AMD EPYC), summing to 37 s.", "r²SCAN single point with band energies, 3 runs (17 atoms, 45 k-points, bands at 39 k-points): 13 s each on 4 vCPUs (AMD EPYC), summing to 39 s.", "Together these used 12 vCPU-minutes."]}}